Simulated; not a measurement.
{"material": "amorphous Al₂Sr₂O₅ on monolayer WS₂", "family": "amorphous insulators on monolayer channels", "design": {"channel": "WS2", "host": "Sr", "guest": "Al", "share": 0.5, "nitrogen": 0}, "what": "one periodic stack of amorphous Al₂Sr₂O₅ and monolayer WS₂, with two interfaces", "formula": "Al28Sr28W12H8O74S24", "method": "A stack is periodic, with one perfect trigonal prismatic sheet of 12 formula units between the two faces of a film of the insulator. The film was melted and quenched alone by the learned potential PET-MAD, with every mass set to 25 u, and four hydrogens on each face, which extra anions balance (two H₂O in an oxide). Restraints kept it within 21 Å, the anions apart, and each hydrogen on an anion near its face. That potential, with D3's dispersion, laid the sheet on the film and set the stack's height. Then r²SCAN+rVV10 relaxed its atoms for up to about eight steps at Γ, and r²SCAN at one other k-point lined up the sheet and the film's middle by the potentials at their atoms. The insulator's edges are medians over 6 cells of the glass alone, which PET-MAD quenched and r²SCAN relaxed. They are from PBE0 with 1/ε∞ of exact exchange, in one snapshot of PET-MAD's zero-point and 300 K vibrations. The sheet is cut from the 2H crystal, as r²SCAN+rVV10 relaxes that. Its edges are the free sheet's in HSE06, each moved as spin–orbit coupling moves r²SCAN's. The code is our DFT code, but for the crystal, the spin–orbit shifts and the glass's ε∞, which are VASP's.", "check_against_measurements": {"summary": "This method failed its check, against 20 barriers for holes by photoemission on MoS₂ and WS₂ of one or more layers. A change of insulator was 1.31 eV off (root mean square), where 0.5 was allowed and predicting no change gives 1.28. The values were 1.0 eV off, and the worst, one each of TiO₂ and ZnO, 2.5 eV. Three changes of channel on silica were 0.95 eV off, against 0.57. Six conduction edges by internal photoemission were from 0.4 eV too low to 1.4 eV too high. These figures are from before hydrogen was tethered to the anions in the melt. The channel's gap, which the barrier for electrons subtracts, is unchecked, as are the density, the permittivity and the bonds.", "properties": {}}, "caveats": ["The barriers rest on the dipoles of the film's faces, which the potential and the assumed amount of hydrogen set, and the standard errors leave that out. The potential feels no long-range field, and nothing keeps a film unpolarised. So a stack's barriers are for the film's middle, between faces whose own can differ by 2 eV. An insulator that is grown on a sheet may meet it quite differently, and its screening of the sheet's gap isn't included.", "A stack has a gap if r²SCAN gives it over 0.3 eV at its one k-point. The others are averaged in, and the mean is unsound if they are the majority.", "By our own rule, a cell is partly crystallised if its cations' strongest Bragg peak is over half a perfect crystal's. Glassy ones have 0.15 to 0.4 of it, and some lie between.", "The hybrid's gaps of these glasses can miss those of real films by about 2 eV either way. Silica's is 9.9 eV against a measured 8.9 (Afanas'ev and Stesmans, 2000).", "The quick quench leaves defects in some films, such as molecules of water, or silicon with under four anions."], "against_photoemission": "This very pair wasn't compared. In the check's Al₂O₃ on monolayer WS₂, the barrier for holes is 0.32 eV above one group's measured value. This design may miss by another amount.", "this_stack": {"electron_barrier_ev": 2.723, "hole_barrier_ev": 1.333, "r2scan_gap_at_one_k_point_ev": 0.685}, "mean_of_all_stacks": {"electron_barrier_ev": 3.237, "hole_barrier_ev": 0.817, "percent_with_a_gap": 100.0}, "partly_crystallised": false, "strongest_bragg_peak_of_the_cations": 0.213, "closest_pair_across_without_hydrogen": {"atoms": "S–O", "angstrom": 2.99}, "hydrogens_on_no_anion": 0, "oxygens_with_two_or_more_hydrogens": 0, "quench_ps": 15.0, "structure_from_learned_potential": {"lattice_angstrom": [[10.97, 0.0, 0.0], [-5.485, 9.5, 0.0], [0.0, 0.0, 26.236]], "sites_fractional": [["W", 0.1336, 0.6725, 0.0591], ["S", 0.8011, 0.3374, 0.9992], ["S", 0.8013, 0.338, 0.1172], ["W", 0.3005, 0.0068, 0.0594], ["S", 0.9688, 0.6728, 0.9989], ["S", 0.9674, 0.6719, 0.1184], ["W", 0.1343, 0.1714, 0.0584], ["S", 0.8015, 0.8386, 0.9989], ["S", 0.7999, 0.8381, 0.1176], ["W", 0.3025, 0.5044, 0.058], ["S", 0.9669, 0.1707, 0.9988], ["S", 0.9674, 0.1714, 0.1181], ["W", 0.4687, 0.8387, 0.0594], ["S", 0.1343, 0.5061, 0.9994], ["S", 0.1358, 0.5051, 0.1167], ["W", 0.4676, 0.3376, 0.0578], ["S", 0.1343, 0.0045, 0.999], ["S", 0.1332, 0.0054, 0.1185], ["W", 0.6343, 0.6709, 0.0582], ["S", 0.3008, 0.3373, 0.998], ["S", 0.3017, 0.3382, 0.1174], ["W", 0.8001, 0.0048, 0.0586], ["S", 0.4684, 0.673, 0.9988], ["S", 0.4677, 0.6706, 0.118], ["W", 0.6328, 0.1707, 0.0586], ["S", 0.3017, 0.8415, 0.0019], ["S", 0.3012, 0.8386, 0.1188], ["W", 0.802, 0.5061, 0.0583], ["S", 0.467, 0.1702, 0.9985], ["S", 0.4672, 0.1724, 0.1177], ["W", 0.9678, 0.838, 0.0587], ["S", 0.635, 0.5045, 0.9983], ["S", 0.634, 0.5041, 0.1176], ["W", 0.9681, 0.3373, 0.0584], ["S", 0.6329, 0.0044, 0.9995], ["S", 0.6347, 0.0062, 0.1186], ["Al", 0.2317, 0.258, 0.657], ["O", 0.7398, 0.2383, 0.4077], ["O", 0.5812, 0.2442, 0.2184], ["Sr", 0.1268, 0.9078, 0.293], ["O", 0.3935, 0.8137, 0.6313], ["O", 0.3706, 0.4277, 0.3886], ["O", 0.8552, 0.5509, 0.6782], ["O", 0.5887, 0.5832, 0.7825], ["Al", 0.6393, 0.7374, 0.7473], ["Al", 0.3176, 0.5245, 0.6983], ["O", 0.5332, 0.4956, 0.4813], ["O", 0.0773, 0.2165, 0.8622], ["Al", 0.3615, 0.7554, 0.4757], ["Al", 0.7731, 0.7634, 0.3673], ["O", 0.4987, 0.116, 0.3412], ["O", 0.7946, 0.1149, 0.5158], ["O", 0.8848, 0.706, 0.3415], ["Sr", 0.213, 0.4878, 0.8862], ["Al", 0.8661, 0.2947, 0.3558], ["O", 0.2473, 0.7819, 0.5199], ["Sr", 0.7797, 0.3209, 0.5011], ["Al", 0.836, 0.5541, 0.612], ["Sr", 0.3563, 0.6921, 0.2418], ["O", 0.0709, 0.8311, 0.6879], ["Sr", 0.2892, 0.2588, 0.8047], ["O", 0.0365, 0.4787, 0.5228], ["O", 0.1658, 0.533, 0.7044], ["O", 0.109, 0.4605, 0.2339], ["O", 0.702, 0.5936, 0.6032], ["O", 0.0123, 0.6793, 0.5916], ["O", 0.8111, 0.2031, 0.2971], ["O", 0.0305, 0.7976, 0.8614], ["Sr", 0.0514, 0.4348, 0.6142], ["O", 0.4516, 0.6853, 0.5135], ["Al", 0.3788, 0.8139, 0.8433], ["O", 0.637, 0.2684, 0.8842], ["O", 0.2523, 0.273, 0.4792], ["O", 0.93, 0.8631, 0.2318], ["O", 0.4181, 0.687, 0.8258], ["Sr", 0.1847, 0.3777, 0.3095], ["O", 0.1058, 0.104, 0.6884], ["O", 0.677, 0.6866, 0.8741], ["Sr", 0.5727, 0.466, 0.6826], ["Sr", 0.6684, 0.6742, 0.2395], ["O", 0.4004, 0.4419, 0.864], ["O", 0.9447, 0.668, 0.4905], ["O", 0.2349, 0.6616, 0.4292], ["Al", 0.4163, 0.3566, 0.4426], ["O", 0.6196, 0.6558, 0.3325], ["O", 0.2291, 0.9881, 0.5985], ["Sr", 0.8918, 0.9272, 0.8414], ["Al", 0.4642, 0.6097, 0.3665], ["O", 0.0099, 0.2852, 0.3819], ["Al", 0.8807, 0.7858, 0.4816], ["O", 0.387, 0.5465, 0.6346], ["O", 0.3197, 0.0635, 0.8664], ["Sr", 0.6988, 0.4721, 0.8383], ["O", 0.1787, 0.1537, 0.3049], ["O", 0.3438, 0.0621, 0.6988], ["Al", 0.7531, 0.7674, 0.5869], ["O", 0.5222, 0.9871, 0.8395], ["O", 0.476, 0.9375, 0.4627], ["Sr", 0.8446, 0.2464, 0.8814], ["Sr", 0.0076, 0.1098, 0.5381], ["O", 0.6355, 0.4061, 0.3643], ["O", 0.2955, 0.7411, 0.9013], ["O", 0.1369, 0.9971, 0.7819], ["O", 0.3449, 0.6267, 0.3282], ["O", 0.4099, 0.4732, 0.2405], ["O", 0.739, 0.7764, 0.5211], ["O", 0.4835, 0.6929, 0.7114], ["Sr", 0.3009, 0.8014, 0.711], ["O", 0.0184, 0.9568, 0.4778], ["Al", 0.4985, 0.1391, 0.8509], ["O", 0.536, 0.0018, 0.7382], ["Sr", 0.3703, 0.8599, 0.3645], ["Sr", 0.4568, 0.3023, 0.2947], ["O", 0.6219, 0.8687, 0.2443], ["O", 0.9071, 0.4679, 0.3371], ["O", 0.7563, 0.7232, 0.4326], ["Sr", 0.5556, 0.0456, 0.2608], ["Sr", 0.8629, 0.0217, 0.2766], ["O", 0.3869, 0.2701, 0.6299], ["Sr", 0.8561, 0.3932, 0.2395], ["O", 0.2292, 0.7986, 0.8078], ["Sr", 0.854, 0.0139, 0.6761], ["Al", 0.3837, 0.1077, 0.6285], ["Al", 0.9072, 0.6958, 0.7172], ["Sr", 0.3897, 0.4323, 0.5559], ["O", 0.7752, 0.0038, 0.8941], ["Al", 0.0432, 0.6629, 0.8276], ["Al", 0.0725, 0.6539, 0.5271], ["Sr", 0.2759, 0.0001, 0.4751], ["O", 0.7907, 0.1911, 0.7932], ["O", 0.8434, 0.2257, 0.6604], ["Al", 0.5126, 0.1465, 0.7331], ["O", 0.5006, 0.2228, 0.7906], ["Al", 0.1639, 0.0022, 0.7165], ["O", 0.5437, 0.1264, 0.6079], ["Sr", 0.9116, 0.3904, 0.7385], ["O", 0.0069, 0.4991, 0.8481], ["O", 0.5256, 0.7305, 0.4189], ["O", 0.7113, 0.9016, 0.7764], ["Sr", 0.0284, 0.6653, 0.4022], ["Sr", 0.5486, 0.9421, 0.5557], ["Al", 0.0675, 0.8536, 0.6162], ["Al", 0.5887, 0.6743, 0.4731], ["O", 0.8473, 0.9455, 0.363], ["Al", 0.6517, 0.0218, 0.788], ["Al", 0.5821, 0.2383, 0.3892], ["Al", 0.7785, 0.5236, 0.3274], ["Al", 0.5128, 0.6035, 0.8391], ["O", 0.3121, 0.8657, 0.2731], ["Al", 0.1863, 0.9286, 0.8335], ["O", 0.7879, 0.385, 0.5936], ["O", 0.6574, 0.8313, 0.6196], ["Al", 0.7031, 0.2455, 0.6386], ["O", 0.6338, 0.2824, 0.6948], ["O", 0.9268, 0.6284, 0.7755], ["Sr", 0.7162, 0.0049, 0.431], ["O", 0.1798, 0.9089, 0.3887], ["O", 0.4695, 0.2288, 0.4396], ["Al", 0.4855, 0.7307, 0.6414], ["Sr", 0.1617, 0.4276, 0.4477], ["Sr", 0.0933, 0.0866, 0.3926], ["O", 0.7282, 0.5014, 0.264], ["O", 0.7849, 0.7539, 0.7131], ["O", 0.9298, 0.8881, 0.6037], ["O", 0.1448, 0.2833, 0.6064], ["O", 0.3093, 0.3671, 0.7145], ["H", 0.3682, 0.4205, 0.2099], ["H", 0.5956, 0.3303, 0.2036], ["H", 0.9641, 0.8846, 0.1975], ["H", 0.1251, 0.4227, 0.2032], ["H", 0.1029, 0.1903, 0.894], ["H", 0.6832, 0.9435, 0.9079], ["H", 0.2621, 0.7881, 0.9234], ["H", 0.6731, 0.6992, 0.9103]]}, "structure_after_r2scan": {"lattice_angstrom": [[10.97, 0.0, 0.0], [-5.485, 9.5, 0.0], [0.0, 0.0, 26.236]], "sites_fractional": [["W", 0.094, 0.6999, 0.0603], ["S", 0.7607, 0.3654, 0.001], ["S", 0.7601, 0.3657, 0.1205], ["W", 0.262, 0.0352, 0.0611], ["S", 0.9273, 0.7, 0.0006], ["S", 0.9281, 0.6988, 0.1207], ["W", 0.0932, 0.1987, 0.061], ["S", 0.7596, 0.8647, 0.0018], ["S", 0.761, 0.8661, 0.1222], ["W", 0.2609, 0.533, 0.0611], ["S", 0.926, 0.1982, 0.0017], ["S", 0.9267, 0.1991, 0.1213], ["W", 0.428, 0.8664, 0.0615], ["S", 0.094, 0.5322, 0.0007], ["S", 0.094, 0.5346, 0.1204], ["W", 0.4277, 0.3647, 0.0608], ["S", 0.0937, 0.0327, 0.001], ["S", 0.0946, 0.0334, 0.1208], ["W", 0.5955, 0.6994, 0.0621], ["S", 0.2603, 0.3653, 0.0012], ["S", 0.2605, 0.3654, 0.1204], ["W", 0.7593, 0.031, 0.0616], ["S", 0.4302, 0.6999, 0.0019], ["S", 0.4279, 0.6994, 0.1212], ["W", 0.5934, 0.1986, 0.061], ["S", 0.2619, 0.8692, 0.0023], ["S", 0.26, 0.8665, 0.1209], ["W", 0.7622, 0.533, 0.0607], ["S", 0.4283, 0.1997, 0.0005], ["S", 0.4284, 0.1997, 0.1214], ["W", 0.9266, 0.8656, 0.0611], ["S", 0.5946, 0.5328, 0.0014], ["S", 0.5951, 0.5307, 0.1209], ["W", 0.9273, 0.3662, 0.061], ["S", 0.5938, 0.0317, 0.0012], ["S", 0.5936, 0.0327, 0.1217], ["Al", 0.2409, 0.2513, 0.6559], ["O", 0.7525, 0.2327, 0.4061], ["O", 0.5872, 0.2409, 0.219], ["Sr", 0.1284, 0.8879, 0.2917], ["O", 0.4063, 0.8105, 0.6315], ["O", 0.3793, 0.4153, 0.3862], ["O", 0.8629, 0.5461, 0.6776], ["O", 0.5915, 0.577, 0.7844], ["Al", 0.6475, 0.7317, 0.7485], ["Al", 0.3275, 0.5188, 0.6977], ["O", 0.5377, 0.4824, 0.4801], ["O", 0.0872, 0.2202, 0.8639], ["Al", 0.3678, 0.7457, 0.4758], ["Al", 0.781, 0.7455, 0.3656], ["O", 0.5086, 0.0992, 0.34], ["O", 0.8069, 0.1048, 0.5147], ["O", 0.8925, 0.6901, 0.3371], ["Sr", 0.2233, 0.4949, 0.8892], ["Al", 0.8782, 0.2837, 0.3546], ["O", 0.2571, 0.7758, 0.5198], ["Sr", 0.7973, 0.3142, 0.5008], ["Al", 0.8457, 0.5471, 0.6112], ["Sr", 0.3673, 0.679, 0.242], ["O", 0.0799, 0.8267, 0.6876], ["Sr", 0.3021, 0.2632, 0.8046], ["O", 0.0515, 0.4715, 0.5227], ["O", 0.1757, 0.5272, 0.7046], ["O", 0.1279, 0.4377, 0.2279], ["O", 0.7113, 0.586, 0.6018], ["O", 0.0231, 0.672, 0.5915], ["O", 0.8244, 0.1904, 0.296], ["O", 0.0391, 0.7987, 0.8603], ["Sr", 0.0606, 0.4254, 0.6138], ["O", 0.4583, 0.6731, 0.5111], ["Al", 0.3891, 0.8167, 0.846], ["O", 0.648, 0.27, 0.8835], ["O", 0.2588, 0.2576, 0.4774], ["O", 0.9357, 0.8508, 0.2293], ["O", 0.4257, 0.6862, 0.8315], ["Sr", 0.1917, 0.3666, 0.3106], ["O", 0.1138, 0.0983, 0.6872], ["O", 0.6883, 0.6859, 0.875], ["Sr", 0.5817, 0.4613, 0.6813], ["Sr", 0.6803, 0.6596, 0.2395], ["O", 0.4054, 0.4412, 0.8674], ["O", 0.9519, 0.652, 0.4909], ["O", 0.2431, 0.6515, 0.4287], ["Al", 0.4219, 0.344, 0.4411], ["O", 0.628, 0.6431, 0.3295], ["O", 0.2374, 0.9827, 0.5975], ["Sr", 0.902, 0.9315, 0.8428], ["Al", 0.4752, 0.5984, 0.3648], ["O", 0.0191, 0.2718, 0.3819], ["Al", 0.8892, 0.7703, 0.4803], ["O", 0.3978, 0.5411, 0.6342], ["O", 0.3306, 0.0624, 0.8669], ["Sr", 0.7144, 0.475, 0.8371], ["O", 0.1744, 0.1353, 0.3027], ["O", 0.3525, 0.0576, 0.6979], ["Al", 0.7617, 0.7587, 0.5845], ["O", 0.5352, 0.9882, 0.8405], ["O", 0.4842, 0.9262, 0.4612], ["Sr", 0.8552, 0.2465, 0.8799], ["Sr", 0.0234, 0.0993, 0.5363], ["O", 0.6487, 0.3899, 0.3543], ["O", 0.3082, 0.7541, 0.9056], ["O", 0.1495, 0.9992, 0.7816], ["O", 0.3547, 0.6163, 0.3275], ["O", 0.4198, 0.4568, 0.2401], ["O", 0.7471, 0.7653, 0.5184], ["O", 0.4937, 0.6876, 0.7113], ["Sr", 0.3102, 0.7961, 0.7104], ["O", 0.028, 0.9405, 0.4765], ["Al", 0.5091, 0.1397, 0.8505], ["O", 0.5435, 0.998, 0.7388], ["Sr", 0.3762, 0.8459, 0.3631], ["Sr", 0.446, 0.273, 0.2948], ["O", 0.6305, 0.8581, 0.2366], ["O", 0.9274, 0.4572, 0.333], ["O", 0.7687, 0.7005, 0.4304], ["Sr", 0.5663, 0.0368, 0.2592], ["Sr", 0.879, 0.0111, 0.277], ["O", 0.3967, 0.2645, 0.6291], ["Sr", 0.884, 0.3758, 0.2359], ["O", 0.24, 0.7978, 0.8092], ["Sr", 0.8644, 0.0074, 0.6723], ["Al", 0.3925, 0.1015, 0.6272], ["Al", 0.9166, 0.6911, 0.7167], ["Sr", 0.3963, 0.425, 0.5551], ["O", 0.7869, 0.0057, 0.8995], ["Al", 0.0533, 0.6633, 0.8275], ["Al", 0.0836, 0.6455, 0.5273], ["Sr", 0.2876, 0.9915, 0.4722], ["O", 0.8029, 0.1854, 0.7931], ["O", 0.8516, 0.2189, 0.6601], ["Al", 0.5202, 0.1425, 0.7324], ["O", 0.5097, 0.2204, 0.7899], ["Al", 0.1731, 0.9985, 0.716], ["O", 0.5528, 0.1206, 0.6068], ["Sr", 0.9188, 0.3833, 0.7365], ["O", 0.0173, 0.5024, 0.8514], ["O", 0.543, 0.7206, 0.4162], ["O", 0.7161, 0.8937, 0.7792], ["Sr", 0.0328, 0.6523, 0.4016], ["Sr", 0.5587, 0.9362, 0.5547], ["Al", 0.0771, 0.8464, 0.6154], ["Al", 0.5975, 0.662, 0.4714], ["O", 0.8539, 0.9281, 0.362], ["Al", 0.6602, 0.0179, 0.7876], ["Al", 0.5947, 0.229, 0.3855], ["Al", 0.7967, 0.5089, 0.3201], ["Al", 0.5208, 0.6012, 0.8417], ["O", 0.3204, 0.8541, 0.2695], ["Al", 0.1969, 0.9297, 0.8332], ["O", 0.7995, 0.3784, 0.5929], ["O", 0.6667, 0.8233, 0.6173], ["Al", 0.7116, 0.239, 0.6378], ["O", 0.6434, 0.2771, 0.6942], ["O", 0.9374, 0.6236, 0.7751], ["Sr", 0.7241, 0.9943, 0.4299], ["O", 0.1856, 0.895, 0.386], ["O", 0.4785, 0.2203, 0.4343], ["Al", 0.4965, 0.7254, 0.6409], ["Sr", 0.1725, 0.4182, 0.4478], ["Sr", 0.0972, 0.0714, 0.3924], ["O", 0.7627, 0.4963, 0.2548], ["O", 0.7931, 0.7482, 0.7145], ["O", 0.9382, 0.8788, 0.602], ["O", 0.1543, 0.2757, 0.605], ["O", 0.3188, 0.3608, 0.7136], ["H", 0.3861, 0.401, 0.2094], ["H", 0.6409, 0.3434, 0.2251], ["H", 0.9784, 0.8891, 0.1969], ["H", 0.1778, 0.4037, 0.2074], ["H", 0.1235, 0.1982, 0.894], ["H", 0.6877, 0.9468, 0.9056], ["H", 0.265, 0.8006, 0.9226], ["H", 0.686, 0.699, 0.9112]]}, "definitions": "The barrier for holes is the channel's valence edge less the insulator's, and that for electrons is the insulator's conduction edge less the channel's. By our own rule, the glass's valence edge passes over one filled level for every 20 anions, which in oxides usually puts it 0.2 to 0.7 eV under the highest, and with nitrogen can put it further. Its conduction edge passes over up to as many empty levels that are spread over fewer than ten atoms.", "run_times": ["r²SCAN and HSE06 on the channel in our DFT code, 2 runs (3 to 12 atoms): 22 to 28 s each on 16 vCPUs (AMD EPYC, Intel Xeon).", "melt, quench and vibrations of the glass with PET-MAD, 6 runs (108 atoms): 1,453 to 2,055 s each on 4 vCPUs (AMD EPYC).", "r²SCAN relaxation of the glass in our DFT code, 6 runs (108 atoms): 130 to 742 s each on 16 vCPUs (AMD EPYC).", "levels of the glass in our DFT code, once with HSE06 and twice with dielectric-dependent PBE0, 6 runs (108 atoms): 203 to 327 s each on 16 vCPUs (AMD EPYC).", "melt and quench of the film with PET-MAD, 16 runs (138 atoms): 808 to 5,448 s each on 4 vCPUs (AMD EPYC, Intel Xeon).", "relaxation of the sheet on the film with PET-MAD and D3, 16 runs (174 atoms): 375 to 2,332 s each on 4 vCPUs (AMD EPYC).", "r²SCAN+rVV10 relaxation of the stack in our DFT code, 16 runs (174 atoms): 80 to 173 s each on 16 vCPUs (AMD EPYC)."]}